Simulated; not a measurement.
{"formula": "SnV4S8", "space_group": "F-43m", "property": "magnetocrystalline anisotropy and orbital moments", "method": {"name": "r²SCAN with spin–orbit coupling, in the projected form, by second variation, without the spins' canting", "program": "dft", "known_error": "Our tests hardly cover such a crystal, and so don't give its error. r²SCAN has no unique form for spins that can tilt. On 60 random magnets with small cells, in the DFT code but with older PAW data and coarser k-meshes, the spin–orbit part in its multicollinear form, which we trust less, differed from the projected form's by a median of 21%, and had the other sign for 6."}, "notes": ["These values belong to the calculated collinear order, which may well not be the real one, and another order would have others.", "The anisotropy is for 0 K, and includes the dipolar energy. We haven't tested the orbital moments against measurements.", "An element's sites are numbered as they come in the structure.", "The remaining notes are on the crystal's structure and ground state.", "r²SCAN can choose the wrong magnetic order, or give one to a crystal that really has none."], "caution": "Some of these results are doubtful; see the notes after them.", "structure": {"cell": {"a": 9.986}, "sites": [["Sn", "4a", 0, 0, 0], ["V", "16e", 0.3924, 0.3924, 0.3924], ["S", "16e", 0.1396, 0.1396, 0.1396], ["S", "16e", 0.6236, 0.6236, 0.6236]], "relaxed_in": "r²SCAN", "starting_structure": "a calculated one, made by putting other elements into a structure from the Materials Project or the Crystallography Open Database and relaxing it with the learned potential PET-OMat"}, "values": {"anisotropy_constant_MJ_per_m3": -0.033, "anisotropy_energy_meV_per_magnetic_atom": -0.013, "easy_plane_at_right_angles_to": "c", "direction_is_clear_of_the_known_error": false, "orbital_moments_μB": {"spins along c": {"V": -0.021, "S2": 0.0}, "spins along a": {"V": -0.026, "S2": 0.002}}}, "ground_state": {"method": "r²SCAN", "program": "dft", "energy_above_hull_meV_per_atom": 12, "magnetic_order": "antiferromagnetic"}, "notes_on_the_results": {"notes": ["In the calculated order, spins are opposed in 2/3 of the V–V pairs at 3.04 Å and in none at 4.02 Å. The real crystal's pattern can be another.", "These values may be far off, even in sign, since it is an insulator whose V has 1 of one spin's d orbitals, and none of the other's, over 80% full.", "Spin–orbit coupling is added to the collinear state by second variation. In r²SCAN the spin moments within atomic spheres are V ±1.45, S1 ±0.04, S2 ±0.05 μB. Without spin–orbit coupling, and on a rough k-mesh, the gap is about 0.3 eV.", "The spins come out lying in the plane at right angles to c. Along c they cost 0.0128 meV per magnetic atom more, so K = −0.0329 MJ/m³, to within about 0.0002 from the k-points and their smearing. K is less than semilocal functionals usually miss by in an insulator, so which direction is easier isn't settled. The order has less symmetry than the crystal, and this is for the domain whose spins are reversed by the shortest step along [011] and kept by that along [110].", "In meV per magnetic atom, the energy along a less that along c is made of −0.0023 from spin–orbit coupling in second variation and −0.0105 from the dipolar fields between the atoms (without a sample's shape). Half the change in each element's spin–orbit energy is Sn +0.0080, V −0.0017, S −0.0082. That splits what two elements cause together equally between them, and would add up to the first part if second order were exact.", "Orbital moments are means over a site's atoms, projected on orthogonalised (Löwdin) atomic orbitals, in second variation, and positive where parallel to the atom's spin.", "The elements' parts nearly cancel, so second variation may be far off a self-consistent result.", "The dipolar part is summed over the spin density of the run without spin–orbit coupling. It leaves out each atom's field on itself, taking an atom to be all the points that lie nearest to it. With touching spheres as the atoms, it would be −0.0104 meV per magnetic atom, in place of −0.0105.", "In its projected form, r²SCAN sees the spin density only along the direction that is being tested, so a tilt of the spins away from that direction has no exchange field. Symmetry lets the spins cant when they lie along some of these directions. The projected form leaves out the energy of that canting, which can exceed the whole anisotropy, and reverse its sign. Second variation in the multicollinear form, which includes canting but can also give an ion a false anisotropy, above all one of spin ½, would make the whole energy along a less that along c +0.0234 meV per magnetic atom, in place of −0.0128, and c the easiest direction.", "The finest k-mesh has 256 points, with a smearing of 0.05 eV. The directions are compared by their free energies at that smearing. The PAW data and the cutoff, of 429 eV, are the defaults of the DFT code.", "The remaining notes are on the crystal's structure and ground state.", "In its magnetic order, a distortion strains the crystal by up to 1.1% and shifts atoms by up to 0.04 Å, which is averaged out in the structure that is given.", "Calculated moments can open a gap as narrow as this crystal's in one that is really a metal, as r²SCAN's do in TaSe₂, though a real gap may also be wider."]}, "run_times": {"this_property": ["r²SCAN single point (26 atoms, 32 k-points, spin-polarised): 25 s on 8 vCPUs (Intel Xeon).", "NumPy and SciPy, dipolar sum over the spin density: 18 s on 8 vCPUs (Intel Xeon).", "r²SCAN single point with force-theorem magnetic anisotropy, continued from the converged state, 3 runs (26 atoms, 32 k-points, spin-polarised): from 94 s to 5.6 min (256-point k-mesh for the non-self-consistent bands) on 8 vCPUs (Intel Xeon), summing to 11 min.", "Together these used 97 vCPU-minutes."]}}